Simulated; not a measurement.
{"formula": "RhIrAs6", "space_group": "C2/m", "property": "Mössbauer parameters", "of": {"nucleus": "193Ir"}, "method": {"name": "r²SCAN", "program": "dft", "known_error": "These runs use's own PAW data, which differ from the ground state's."}, "notes": ["Spin–orbit coupling is left out, which can move the gradients at and beside Ir. In our tests it moved some heavy elements' by next to nothing, and Bi's in Bi₂Se₃ by over half."], "caution": "The crystal's structure or ground state is in some doubt; see the notes after the results.", "structure": {"cell": {"a": 12.032, "b": 8.506, "c": 8.509, "beta": 134.99}, "sites": [["Rh", "4e", 0.25, 0.25, 0], ["Ir", "4f", 0.25, 0.25, 0.5], ["As", "4i", 0.1521, 0, 0.5073], ["As", "4i", 0.1514, 0, 0.7973], ["As", "8j", 0.0005, 0.3546, 0.6523], ["As", "8j", 0.1454, 0.1518, 0.145]], "relaxed_in": "r²SCAN", "starting_structure": "a guess, made by putting other elements into another crystal's structure, and relaxing or resizing it with learned potentials"}, "values": {"sites": {"Ir": {"isomer_shift_mm_per_s": -0.05, "quadrupole_splitting_mm_per_s": -0.37, "Vzz_1e21_V_per_m2": -2.38, "asymmetry": 0.14, "Vzz_axis": "at 54° to its shortest bond (to As)"}}}, "ground_state": {"method": "r²SCAN", "program": "dft", "energy_above_hull_meV_per_atom": 0, "magnetic_order": "none"}, "notes_on_the_results": {"notes": ["The parameters are for atoms at rest. Velocities are for the γ ray of 73 keV. The splitting has the sign of eQVzz, for the ground level's tabulated quadrupole moment Q of +751 mb (Stone, IAEA, INDC(NDS)-0833, 2021).", "By Löwdin's projections in the DFT code, Ir's d orbitals hold 7.99 electrons, and dxy + dx²−y² − (dxz + dyz)/2 − dz² is −0.09, with z along the axis of Vzz. These counts move charge from anions to cations, so they compare only between sites with like neighbours, and to about 0.03 electron. A positive imbalance makes Vzz more positive, but uneven p orbitals, which aren't counted, often outweigh it.", "The isomer shift is against Ir metal, from the density at the nucleus by a straight line that is fitted to the measured shifts of 7 sites. So few sites make the known error itself unsure, and five of them are complex ions, which we calculated in salts of our own choice.", "The remaining notes are on the crystal's structure and ground state.", "The ground state's bands, in r²SCAN, touch or overlap only slightly, and that functional can close a real gap."]}, "run_times": {"this_property": ["r²SCAN single point with electric field gradients (16 atoms, 9×9×9 k-mesh): 51 s on 16 vCPUs (Intel Xeon).", "r²SCAN single point with electric field gradients on a coarser k-mesh as a check (16 atoms, 256 k-points): 1.7 min on 4 vCPUs (Intel Xeon).", "r²SCAN single point (16 atoms, 108 k-points): 92 s on 4 vCPUs (Intel Xeon).", "Together these used 26 vCPU-minutes."]}}